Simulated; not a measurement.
{"material": "amorphous Nb₀.₆Ta₀.₄O₂.₅ on 4H-SiC", "family": "amorphous insulators on GaN and silicon carbide", "design": {"channel": "4H-SiC", "host": "Nb", "guest": "Ta", "share": 0.4, "nitrogen": 0}, "what": "one periodic stack of amorphous Nb₀.₆Ta₀.₄O₂.₅ and 4H-SiC(0001), with two interfaces", "formula": "Nb17Ta11C120H24O82Si120", "method": "Quenched from the melt with the learned potential PET-MAD, and partly relaxed in r²SCAN with the channel's inner planes held. The barriers use this stack's line-up, HSE06 edges for the channel, and dielectric-dependent PBE0 edges for the vibrating glass. The channel is two mirrored halves, whose backs are capped with hydrogen and face each other across a gap.", "check_against_measurements": {"summary": "Barriers for holes were compared with 18 photoemission values from three groups, mostly of simple oxides on GaN. A change of insulator within one group's values was 0.63 eV off, against 1.03 eV for predicting no change, but among the metal oxides alone it was hardly better than predicting no change. Barriers for electrons failed the same check (1.6 eV off, no better than no change), and oxynitrides, the interface's own dipole and the other properties are unchecked.", "properties": {"barrier for holes": {"bar": "missed, with an error in a change of 0.63 eV, where 0.5 was allowed and predicting no change gives 1.03", "least_change_taken_as_resolved": "0.65 eV"}}, "failed": {"barrier for electrons": "an error in a change of 1.63 eV, against a bar of 0.50 and 1.60 for predicting no change"}}, "known_limit": "Against 12 measured cases on GaN and SiC, ten of this method's conduction edges were within about 0.8 eV, as often high as low. MgO's was about 3 eV too low, and that of an oxide of Al and Ti 1.5 eV too high. So a change in the barrier for electrons between insulators was no better than predicting none.", "caveats": ["By our own rule, a cell is partly crystallised if its cations' strongest Bragg peak is over half a perfect crystal's. Glassy ones have 0.15 to 0.4 of it, and some lie between.", "The hybrid's gaps of these glasses can miss those of real films by about 2 eV either way. Silica's is 9.9 eV against a measured 8.9 (Afanas'ev and Stesmans, 2000), and MgO's barriers on GaN are 2.3 eV for holes and 0.1 for electrons, against a measured 1.2 and 2.8 (Supardan and colleagues, 2019)."], "quench_ps": 13.8, "partly_crystallised": false, "strongest_bragg_peak_of_the_cations": 0.338, "barriers_ev": {"electrons": -0.506, "holes": 2.424}, "r2scan_gap_at_one_k_point_ev": 1.723, "largest_force_left_ev_angstrom": 0.125, "structure_from_learned_potential": {"lattice_angstrom": [[9.228, 5.328, 0.0], [-9.228, 5.328, 0.0], [0.0, 0.0, 51.717]], "sites_fractional": [["Si", 0.0019, 0.5049, 0.5308], ["Si", 0.1665, 0.8361, 0.5282], ["Si", 0.9987, 0.005, 0.5291], ["Si", 0.1658, 0.3394, 0.5313], ["Si", 0.33, 0.6685, 0.5286], ["Si", 0.3278, 0.1681, 0.5302], ["Si", 0.498, 0.4993, 0.5297], ["Si", 0.661, 0.8288, 0.5317], ["Si", 0.5003, 0.0027, 0.5298], ["Si", 0.6621, 0.3346, 0.5299], ["Si", 0.8379, 0.6712, 0.5306], ["Si", 0.8303, 0.1731, 0.5304], ["C", 0.1644, 0.6685, 0.5165], ["C", 0.3343, 0.0041, 0.518], ["C", 0.1648, 0.1719, 0.5178], ["C", 0.3328, 0.5016, 0.5176], ["C", 0.4995, 0.8355, 0.5181], ["C", 0.4963, 0.3329, 0.5176], ["C", 0.6673, 0.6667, 0.5186], ["C", 0.8278, 0.001, 0.5193], ["C", 0.6644, 0.1695, 0.5173], ["C", 0.8325, 0.501, 0.5188], ["C", 0.9995, 0.838, 0.5171], ["C", 0.9993, 0.3366, 0.5184], ["Si", 0.1659, 0.6664, 0.4808], ["Si", 0.3339, 0.0011, 0.4813], ["Si", 0.1666, 0.1681, 0.4814], ["Si", 0.3329, 0.4997, 0.4813], ["Si", 0.5003, 0.8339, 0.4815], ["Si", 0.4993, 0.3331, 0.4812], ["Si", 0.6669, 0.6668, 0.4817], ["Si", 0.8318, 0.9999, 0.4819], ["Si", 0.6663, 0.1673, 0.4812], ["Si", 0.8333, 0.5001, 0.4818], ["Si", 0.9995, 0.8339, 0.481], ["Si", 0.0001, 0.334, 0.4817], ["C", 0.1667, 0.5, 0.4691], ["C", 0.3333, 0.8333, 0.4691], ["C", 0.1667, 1.0, 0.4691], ["C", 0.3333, 0.3333, 0.4691], ["C", 0.5, 0.6667, 0.4691], ["C", 0.5, 0.1667, 0.4691], ["C", 0.6667, 0.5, 0.4691], ["C", 0.8333, 0.8333, 0.4691], ["C", 0.6667, 1.0, 0.4691], ["C", 0.8333, 0.3333, 0.4691], ["C", 0.0, 0.6667, 0.4691], ["C", 0.0, 0.1667, 0.4691], ["Si", 0.1667, 0.5, 0.4325], ["Si", 0.3333, 0.8333, 0.4325], ["Si", 0.1667, 1.0, 0.4325], ["Si", 0.3333, 0.3333, 0.4325], ["Si", 0.5, 0.6667, 0.4325], ["Si", 0.5, 0.1667, 0.4325], ["Si", 0.6667, 0.5, 0.4325], ["Si", 0.8333, 0.8333, 0.4325], ["Si", 0.6667, 1.0, 0.4325], ["Si", 0.8333, 0.3333, 0.4325], ["Si", 0.0, 0.6667, 0.4325], ["Si", 0.0, 0.1667, 0.4325], ["C", 0.1667, 0.6667, 0.4203], ["C", 0.3333, 0.0, 0.4203], ["C", 0.1667, 0.1667, 0.4203], ["C", 0.3333, 0.5, 0.4203], ["C", 0.5, 0.8333, 0.4203], ["C", 0.5, 0.3333, 0.4203], ["C", 0.6667, 0.6667, 0.4203], ["C", 0.8333, 0.0, 0.4203], ["C", 0.6667, 0.1667, 0.4203], ["C", 0.8333, 0.5, 0.4203], ["C", 0.0, 0.8333, 0.4203], ["C", 0.0, 0.3333, 0.4203], ["Si", 0.1667, 0.6667, 0.3838], ["Si", 0.3333, 0.0, 0.3838], ["Si", 0.1667, 0.1667, 0.3838], ["Si", 0.3333, 0.5, 0.3838], ["Si", 0.5, 0.8333, 0.3838], ["Si", 0.5, 0.3333, 0.3838], ["Si", 0.6667, 0.6667, 0.3838], ["Si", 0.8333, 0.0, 0.3838], ["Si", 0.6667, 0.1667, 0.3838], ["Si", 0.8333, 0.5, 0.3838], ["Si", 0.0, 0.8333, 0.3838], ["Si", 0.0, 0.3333, 0.3838], ["C", 1.0, 0.5, 0.3718], ["C", 0.1667, 0.8333, 0.3718], ["C", 0.0, 0.0, 0.3718], ["C", 0.1667, 0.3333, 0.3718], ["C", 0.3333, 0.6667, 0.3718], ["C", 0.3333, 0.1667, 0.3718], ["C", 0.5, 0.5, 0.3718], ["C", 0.6667, 0.8333, 0.3718], ["C", 0.5, 1.0, 0.3718], ["C", 0.6667, 0.3333, 0.3718], ["C", 0.8333, 0.6667, 0.3718], ["C", 0.8333, 0.1667, 0.3718], ["Si", 1.0, 0.5, 0.3351], ["Si", 0.1667, 0.8333, 0.3351], ["Si", 0.0, 0.0, 0.3351], ["Si", 0.1667, 0.3333, 0.3351], ["Si", 0.3333, 0.6667, 0.3351], ["Si", 0.3333, 0.1667, 0.3351], ["Si", 0.5, 0.5, 0.3351], ["Si", 0.6667, 0.8333, 0.3351], ["Si", 0.5, 1.0, 0.3351], ["Si", 0.6667, 0.3333, 0.3351], ["Si", 0.8333, 0.6667, 0.3351], ["Si", 0.8333, 0.1667, 0.3351], ["C", 0.1667, 0.6667, 0.323], ["C", 0.3333, 0.0, 0.323], ["C", 0.1667, 0.1667, 0.323], ["C", 0.3333, 0.5, 0.323], ["C", 0.5, 0.8333, 0.323], ["C", 0.5, 0.3333, 0.323], ["C", 0.6667, 0.6667, 0.323], ["C", 0.8333, 0.0, 0.323], ["C", 0.6667, 0.1667, 0.323], ["C", 0.8333, 0.5, 0.323], ["C", 0.0, 0.8333, 0.323], ["C", 0.0, 0.3333, 0.323], ["H", 0.1667, 0.6667, 0.3023], ["H", 0.3333, 0.0, 0.3023], ["H", 0.1667, 0.1667, 0.3023], ["H", 0.3333, 0.5, 0.3023], ["H", 0.5, 0.8333, 0.3023], ["H", 0.5, 0.3333, 0.3023], ["H", 0.6667, 0.6667, 0.3023], ["H", 0.8333, 0.0, 0.3023], ["H", 0.6667, 0.1667, 0.3023], ["H", 0.8333, 0.5, 0.3023], ["H", 0.0, 0.8333, 0.3023], ["H", 0.0, 0.3333, 0.3023], ["Si", 0.9977, 0.5061, 0.0001], ["Si", 0.1676, 0.8393, 0.9998], ["Si", 0.0005, 0.0015, 0.0001], ["Si", 0.1673, 0.3345, 1.0], ["Si", 0.3309, 0.6653, 0.9999], ["Si", 0.3347, 0.1669, 0.9985], ["Si", 0.5, 0.5058, 0.0004], ["Si", 0.6671, 0.8371, 0.0017], ["Si", 0.4977, 0.0016, 0.9998], ["Si", 0.6685, 0.3396, 0.999], ["Si", 0.832, 0.6696, 0.0012], ["Si", 0.8374, 0.1705, 1.0], ["C", 0.1671, 0.6709, 0.0116], ["C", 0.3333, 0.0018, 0.0127], ["C", 0.1672, 0.1683, 0.0117], ["C", 0.3319, 0.5001, 0.0126], ["C", 0.498, 0.8341, 0.012], ["C", 0.5005, 0.337, 0.0112], ["C", 0.6666, 0.6696, 0.0131], ["C", 0.8348, 0.0038, 0.0125], ["C", 0.6681, 0.17, 0.0108], ["C", 0.832, 0.5033, 0.013], ["C", 0.9998, 0.8351, 0.0124], ["C", 0.0018, 0.3384, 0.0118], ["Si", 0.1669, 0.6677, 0.0484], ["Si", 0.3332, 0.0003, 0.0486], ["Si", 0.1671, 0.1669, 0.0483], ["Si", 0.3329, 0.4997, 0.0488], ["Si", 0.4991, 0.8333, 0.0486], ["Si", 0.5, 0.3337, 0.0481], ["Si", 0.6666, 0.6667, 0.0491], ["Si", 0.8339, 0.0009, 0.0488], ["Si", 0.6668, 0.1675, 0.0481], ["Si", 0.8329, 0.5004, 0.0489], ["Si", 0.0003, 0.8337, 0.0487], ["Si", 0.0004, 0.3343, 0.0485], ["C", 0.1667, 0.5, 0.0608], ["C", 0.3333, 0.8333, 0.0608], ["C", 0.1667, 1.0, 0.0608], ["C", 0.3333, 0.3333, 0.0608], ["C", 0.5, 0.6667, 0.0608], ["C", 0.5, 0.1667, 0.0608], ["C", 0.6667, 0.5, 0.0608], ["C", 0.8333, 0.8333, 0.0608], ["C", 0.6667, 1.0, 0.0608], ["C", 0.8333, 0.3333, 0.0608], ["C", 0.0, 0.6667, 0.0608], ["C", 0.0, 0.1667, 0.0608], ["Si", 0.1667, 0.5, 0.0974], ["Si", 0.3333, 0.8333, 0.0974], ["Si", 0.1667, 1.0, 0.0974], ["Si", 0.3333, 0.3333, 0.0974], ["Si", 0.5, 0.6667, 0.0974], ["Si", 0.5, 0.1667, 0.0974], ["Si", 0.6667, 0.5, 0.0974], ["Si", 0.8333, 0.8333, 0.0974], ["Si", 0.6667, 1.0, 0.0974], ["Si", 0.8333, 0.3333, 0.0974], ["Si", 0.0, 0.6667, 0.0974], ["Si", 0.0, 0.1667, 0.0974], ["C", 0.1667, 0.6667, 0.1096], ["C", 0.3333, 0.0, 0.1096], ["C", 0.1667, 0.1667, 0.1096], ["C", 0.3333, 0.5, 0.1096], ["C", 0.5, 0.8333, 0.1096], ["C", 0.5, 0.3333, 0.1096], ["C", 0.6667, 0.6667, 0.1096], ["C", 0.8333, 0.0, 0.1096], ["C", 0.6667, 0.1667, 0.1096], ["C", 0.8333, 0.5, 0.1096], ["C", 0.0, 0.8333, 0.1096], ["C", 0.0, 0.3333, 0.1096], ["Si", 0.1667, 0.6667, 0.1461], ["Si", 0.3333, 0.0, 0.1461], ["Si", 0.1667, 0.1667, 0.1461], ["Si", 0.3333, 0.5, 0.1461], ["Si", 0.5, 0.8333, 0.1461], ["Si", 0.5, 0.3333, 0.1461], ["Si", 0.6667, 0.6667, 0.1461], ["Si", 0.8333, 0.0, 0.1461], ["Si", 0.6667, 0.1667, 0.1461], ["Si", 0.8333, 0.5, 0.1461], ["Si", 0.0, 0.8333, 0.1461], ["Si", 0.0, 0.3333, 0.1461], ["C", 1.0, 0.5, 0.1581], ["C", 0.1667, 0.8333, 0.1581], ["C", 0.0, 0.0, 0.1581], ["C", 0.1667, 0.3333, 0.1581], ["C", 0.3333, 0.6667, 0.1581], ["C", 0.3333, 0.1667, 0.1581], ["C", 0.5, 0.5, 0.1581], ["C", 0.6667, 0.8333, 0.1581], ["C", 0.5, 1.0, 0.1581], ["C", 0.6667, 0.3333, 0.1581], ["C", 0.8333, 0.6667, 0.1581], ["C", 0.8333, 0.1667, 0.1581], ["Si", 1.0, 0.5, 0.1947], ["Si", 0.1667, 0.8333, 0.1947], ["Si", 0.0, 0.0, 0.1947], ["Si", 0.1667, 0.3333, 0.1947], ["Si", 0.3333, 0.6667, 0.1947], ["Si", 0.3333, 0.1667, 0.1947], ["Si", 0.5, 0.5, 0.1947], ["Si", 0.6667, 0.8333, 0.1947], ["Si", 0.5, 1.0, 0.1947], ["Si", 0.6667, 0.3333, 0.1947], ["Si", 0.8333, 0.6667, 0.1947], ["Si", 0.8333, 0.1667, 0.1947], ["C", 0.1667, 0.6667, 0.2069], ["C", 0.3333, 0.0, 0.2069], ["C", 0.1667, 0.1667, 0.2069], ["C", 0.3333, 0.5, 0.2069], ["C", 0.5, 0.8333, 0.2069], ["C", 0.5, 0.3333, 0.2069], ["C", 0.6667, 0.6667, 0.2069], ["C", 0.8333, 0.0, 0.2069], ["C", 0.6667, 0.1667, 0.2069], ["C", 0.8333, 0.5, 0.2069], ["C", 0.0, 0.8333, 0.2069], ["C", 0.0, 0.3333, 0.2069], ["H", 0.1667, 0.6667, 0.2276], ["H", 0.3333, 0.0, 0.2276], ["H", 0.1667, 0.1667, 0.2276], ["H", 0.3333, 0.5, 0.2276], ["H", 0.5, 0.8333, 0.2276], ["H", 0.5, 0.3333, 0.2276], ["H", 0.6667, 0.6667, 0.2276], ["H", 0.8333, 0.0, 0.2276], ["H", 0.6667, 0.1667, 0.2276], ["H", 0.8333, 0.5, 0.2276], ["H", 0.0, 0.8333, 0.2276], ["H", 0.0, 0.3333, 0.2276], ["O", 0.1734, 0.9965, 0.9248], ["O", 0.3353, 0.8545, 0.9245], ["O", 0.818, 0.7174, 0.7194], ["Nb", 0.0274, 0.7327, 0.5867], ["O", 0.7185, 0.084, 0.6099], ["Ta", 0.8581, 0.5162, 0.6386], ["O", 0.6675, 0.4225, 0.8265], ["O", 0.5145, 0.9686, 0.7339], ["Nb", 0.5629, 0.2745, 0.847], ["Nb", 0.5291, 0.3514, 0.9118], ["O", 0.8202, 0.3542, 0.6139], ["O", 0.9997, 0.501, 0.6555], ["O", 0.5016, 0.5337, 0.969], ["O", 0.7437, 0.4061, 0.9084], ["O", 0.7013, 0.2365, 0.7057], ["O", 0.4798, 0.165, 0.9202], ["O", 0.6644, 0.2113, 0.8718], ["O", 0.0211, 0.5225, 0.5624], ["O", 0.8652, 0.6832, 0.5619], ["Ta", 0.1211, 0.1009, 0.5908], ["Ta", 0.3018, 0.2172, 0.7998], ["O", 0.1315, 0.8843, 0.7046], ["O", 0.4962, 0.4864, 0.5614], ["Nb", 0.6911, 0.148, 0.7974], ["Nb", 0.95, 0.1795, 0.7318], ["Nb", 0.6534, 0.1606, 0.5843], ["O", 0.9825, 0.516, 0.9691], ["O", 0.3193, 0.6394, 0.9685], ["O", 0.5851, 0.1284, 0.8257], ["O", 0.0364, 0.8786, 0.7518], ["O", 0.0816, 0.3837, 0.612], ["O", 0.0969, 0.0431, 0.807], ["Ta", 0.6731, 0.421, 0.7803], ["Ta", 0.9558, 0.7158, 0.6973], ["Nb", 0.5697, 0.6729, 0.5936], ["O", 0.1646, 0.3549, 0.5632], ["O", 0.8013, 0.3583, 0.7914], ["O", 0.5177, 0.016, 0.562], ["Ta", 0.188, 0.5271, 0.5861], ["Nb", 0.8295, 0.288, 0.8931], ["O", 0.4855, 0.995, 0.9686], ["O", 0.6718, 0.8346, 0.9703], ["O", 0.1645, 0.4369, 0.9243], ["O", 0.3709, 0.594, 0.603], ["O", 0.3954, 0.1341, 0.7223], ["O", 0.9114, 0.1629, 0.9108], ["O", 0.1956, 0.3081, 0.8034], ["O", 0.1388, 0.6617, 0.6025], ["O", 0.9901, 0.3208, 0.7079], ["Ta", 0.6518, 0.9384, 0.7503], ["O", 0.501, 0.6729, 0.9263], ["O", 0.6675, 0.5367, 0.9314], ["O", 0.2615, 0.1324, 0.7656], ["O", 0.8755, 0.2196, 0.6597], ["O", 0.5083, 0.3569, 0.8765], ["O", 0.8644, 0.1753, 0.9685], ["Nb", 0.5749, 0.1821, 0.7356], ["O", 0.318, 0.6596, 0.5595], ["O", 0.8786, 0.6486, 0.6118], ["O", 0.8259, 0.6728, 0.9689], ["O", 0.633, 0.7512, 0.751], ["O", 0.5239, 0.2015, 0.6036], ["O", 0.9038, 0.6928, 0.6631], ["O", 0.7866, 0.6298, 0.7775], ["Nb", 0.4736, 0.331, 0.5882], ["O", 0.3398, 0.1539, 0.968], ["O", 0.5528, 0.178, 0.7737], ["O", 0.641, 0.3223, 0.5619], ["Ta", 0.9998, 0.1324, 0.7939], ["O", 0.9998, 0.9929, 0.9686], ["O", 0.9747, 0.6823, 0.9287], ["O", 0.3825, 0.3783, 0.9257], ["O", 0.6658, 0.392, 0.7444], ["O", 0.1692, 0.3362, 0.9676], ["Nb", 0.8281, 0.7819, 0.755], ["O", 0.7732, 0.1597, 0.7525], ["O", 0.1644, 0.8543, 0.9679], ["O", 0.946, 0.5409, 0.7046], ["O", 0.2952, 0.2581, 0.6058], ["O", 0.3744, 0.1903, 0.8318], ["O", 0.1036, 0.1349, 0.7206], ["O", 0.4824, 0.3794, 0.7885], ["O", 0.8062, 0.9873, 0.7234], ["Nb", 0.3344, 0.5158, 0.9428], ["O", 0.0491, 0.2502, 0.7629], ["O", 0.6425, 0.8022, 0.563], ["O", 0.5803, 0.499, 0.6068], ["O", 0.966, 0.4059, 0.8739], ["Nb", 0.8625, 0.3561, 0.685], ["O", 0.8984, 0.3652, 0.9308], ["O", 0.8144, 0.1912, 0.5616], ["Nb", 0.019, 0.869, 0.9424], ["Nb", 0.1899, 0.0373, 0.7331], ["O", 0.0087, 0.0232, 0.5606], ["O", 0.1037, 0.9285, 0.6018], ["Nb", 0.9954, 0.268, 0.9404], ["O", 0.7276, 0.3942, 0.6639], ["O", 0.6041, 0.952, 0.7852], ["O", 0.164, 0.8353, 0.5592], ["O", 0.3152, 0.1743, 0.562], ["O", 0.6664, 0.7896, 0.6177], ["O", 0.6892, 0.3645, 0.9677], ["O", 0.8373, 0.8415, 0.9272], ["Nb", 0.3559, 0.9992, 0.9423], ["Ta", 0.904, 0.2302, 0.6243], ["O", 0.986, 0.1108, 0.6123], ["Ta", 0.6685, 0.7084, 0.9444], ["Ta", 0.8364, 0.5035, 0.9432], ["O", 0.8628, 0.9633, 0.7728], ["O", 0.8611, 0.1492, 0.8128]]}, "structure_after_r2scan": {"lattice_angstrom": [[9.228, 5.328, 0.0], [-9.228, 5.328, 0.0], [0.0, 0.0, 51.717]], "sites_fractional": [["Si", 0.0031, 0.5034, 0.5308], ["Si", 0.1684, 0.8338, 0.5281], ["Si", 0.0005, 0.002, 0.5292], ["Si", 0.1684, 0.3379, 0.5305], ["Si", 0.3325, 0.6662, 0.5284], ["Si", 0.329, 0.1644, 0.5295], ["Si", 0.5, 0.4958, 0.5297], ["Si", 0.6628, 0.8253, 0.5316], ["Si", 0.5017, 0.9991, 0.5292], ["Si", 0.6628, 0.3301, 0.5298], ["Si", 0.8389, 0.6676, 0.5309], ["Si", 0.8324, 0.1708, 0.53], ["C", 0.1663, 0.6665, 0.5166], ["C", 0.3354, 0.0011, 0.5177], ["C", 0.1659, 0.1694, 0.5177], ["C", 0.3357, 0.5001, 0.5174], ["C", 0.5013, 0.8325, 0.518], ["C", 0.4975, 0.3299, 0.5175], ["C", 0.669, 0.6639, 0.5186], ["C", 0.8298, 0.9987, 0.5195], ["C", 0.666, 0.1668, 0.5171], ["C", 0.8329, 0.4981, 0.5189], ["C", 0.0006, 0.8351, 0.5174], ["C", 0.001, 0.3354, 0.5184], ["Si", 0.1661, 0.6661, 0.4808], ["Si", 0.334, 0.0005, 0.4811], ["Si", 0.1667, 0.1677, 0.4812], ["Si", 0.3337, 0.4996, 0.4812], ["Si", 0.5006, 0.8332, 0.4813], ["Si", 0.4994, 0.3325, 0.4811], ["Si", 0.6673, 0.6662, 0.4817], ["Si", 0.832, 0.9994, 0.4819], ["Si", 0.6665, 0.1668, 0.481], ["Si", 0.8332, 0.4995, 0.4818], ["Si", 0.9995, 0.8333, 0.4811], ["Si", 0.0002, 0.334, 0.4816], ["C", 0.1667, 0.5, 0.4691], ["C", 0.3333, 0.8333, 0.4691], ["C", 0.1667, 1.0, 0.4691], ["C", 0.3333, 0.3333, 0.4691], ["C", 0.5, 0.6667, 0.4691], ["C", 0.5, 0.1667, 0.4691], ["C", 0.6667, 0.5, 0.4691], ["C", 0.8333, 0.8333, 0.4691], ["C", 0.6667, 1.0, 0.4691], ["C", 0.8333, 0.3333, 0.4691], ["C", 0.0, 0.6667, 0.4691], ["C", 0.0, 0.1667, 0.4691], ["Si", 0.1667, 0.5, 0.4325], ["Si", 0.3333, 0.8333, 0.4325], ["Si", 0.1667, 1.0, 0.4325], ["Si", 0.3333, 0.3333, 0.4325], ["Si", 0.5, 0.6667, 0.4325], ["Si", 0.5, 0.1667, 0.4325], ["Si", 0.6667, 0.5, 0.4325], ["Si", 0.8333, 0.8333, 0.4325], ["Si", 0.6667, 1.0, 0.4325], ["Si", 0.8333, 0.3333, 0.4325], ["Si", 0.0, 0.6667, 0.4325], ["Si", 0.0, 0.1667, 0.4325], ["C", 0.1667, 0.6667, 0.4203], ["C", 0.3333, 0.0, 0.4203], ["C", 0.1667, 0.1667, 0.4203], ["C", 0.3333, 0.5, 0.4203], ["C", 0.5, 0.8333, 0.4203], ["C", 0.5, 0.3333, 0.4203], ["C", 0.6667, 0.6667, 0.4203], ["C", 0.8333, 0.0, 0.4203], ["C", 0.6667, 0.1667, 0.4203], ["C", 0.8333, 0.5, 0.4203], ["C", 0.0, 0.8333, 0.4203], ["C", 0.0, 0.3333, 0.4203], ["Si", 0.1667, 0.6667, 0.3838], ["Si", 0.3333, 0.0, 0.3838], ["Si", 0.1667, 0.1667, 0.3838], ["Si", 0.3333, 0.5, 0.3838], ["Si", 0.5, 0.8333, 0.3838], ["Si", 0.5, 0.3333, 0.3838], ["Si", 0.6667, 0.6667, 0.3838], ["Si", 0.8333, 0.0, 0.3838], ["Si", 0.6667, 0.1667, 0.3838], ["Si", 0.8333, 0.5, 0.3838], ["Si", 0.0, 0.8333, 0.3838], ["Si", 0.0, 0.3333, 0.3838], ["C", 1.0, 0.5, 0.3718], ["C", 0.1667, 0.8333, 0.3718], ["C", 0.0, 0.0, 0.3718], ["C", 0.1667, 0.3333, 0.3718], ["C", 0.3333, 0.6667, 0.3718], ["C", 0.3333, 0.1667, 0.3718], ["C", 0.5, 0.5, 0.3718], ["C", 0.6667, 0.8333, 0.3718], ["C", 0.5, 1.0, 0.3718], ["C", 0.6667, 0.3333, 0.3718], ["C", 0.8333, 0.6667, 0.3718], ["C", 0.8333, 0.1667, 0.3718], ["Si", 1.0, 0.5, 0.3351], ["Si", 0.1667, 0.8333, 0.3351], ["Si", 0.0, 0.0, 0.3351], ["Si", 0.1667, 0.3333, 0.3351], ["Si", 0.3333, 0.6667, 0.3351], ["Si", 0.3333, 0.1667, 0.3351], ["Si", 0.5, 0.5, 0.3351], ["Si", 0.6667, 0.8333, 0.3351], ["Si", 0.5, 1.0, 0.3351], ["Si", 0.6667, 0.3333, 0.3351], ["Si", 0.8333, 0.6667, 0.3351], ["Si", 0.8333, 0.1667, 0.3351], ["C", 0.1667, 0.6667, 0.323], ["C", 0.3333, 0.0, 0.323], ["C", 0.1667, 0.1667, 0.323], ["C", 0.3333, 0.5, 0.323], ["C", 0.5, 0.8333, 0.323], ["C", 0.5, 0.3333, 0.323], ["C", 0.6667, 0.6667, 0.323], ["C", 0.8333, 0.0, 0.323], ["C", 0.6667, 0.1667, 0.323], ["C", 0.8333, 0.5, 0.323], ["C", 0.0, 0.8333, 0.323], ["C", 0.0, 0.3333, 0.323], ["H", 0.1667, 0.6667, 0.3023], ["H", 0.3333, 0.0, 0.3023], ["H", 0.1667, 0.1667, 0.3023], ["H", 0.3333, 0.5, 0.3023], ["H", 0.5, 0.8333, 0.3023], ["H", 0.5, 0.3333, 0.3023], ["H", 0.6667, 0.6667, 0.3023], ["H", 0.8333, 0.0, 0.3023], ["H", 0.6667, 0.1667, 0.3023], ["H", 0.8333, 0.5, 0.3023], ["H", 0.0, 0.8333, 0.3023], ["H", 0.0, 0.3333, 0.3023], ["Si", 0.9966, 0.5027, 0.9999], ["Si", 0.1666, 0.8358, 0.0001], ["Si", 0.9996, 0.9984, 1.0], ["Si", 0.1666, 0.3312, 0.0003], ["Si", 0.3306, 0.6625, 0.9998], ["Si", 0.3338, 0.1641, 0.9985], ["Si", 0.4992, 0.5017, 0.0005], ["Si", 0.6662, 0.8338, 0.0014], ["Si", 0.4973, 0.9987, 0.0001], ["Si", 0.6679, 0.3366, 0.9991], ["Si", 0.8306, 0.6661, 0.0012], ["Si", 0.8365, 0.1679, 0.0003], ["C", 0.1664, 0.6678, 0.0114], ["C", 0.3327, 0.9993, 0.0127], ["C", 0.1664, 0.1653, 0.0116], ["C", 0.3316, 0.4978, 0.0125], ["C", 0.4977, 0.8314, 0.0118], ["C", 0.4999, 0.334, 0.0111], ["C", 0.6656, 0.6668, 0.0129], ["C", 0.8339, 0.0008, 0.0122], ["C", 0.6674, 0.1674, 0.0108], ["C", 0.8315, 0.5008, 0.0128], ["C", 0.9987, 0.8322, 0.0123], ["C", 0.0013, 0.3362, 0.0118], ["Si", 0.1668, 0.6671, 0.0483], ["Si", 0.333, 0.9997, 0.0487], ["Si", 0.1668, 0.1663, 0.0483], ["Si", 0.3328, 0.4993, 0.0488], ["Si", 0.499, 0.8326, 0.0485], ["Si", 0.4999, 0.3333, 0.0481], ["Si", 0.6664, 0.6662, 0.0491], ["Si", 0.8337, 0.0003, 0.0487], ["Si", 0.6667, 0.1669, 0.0482], ["Si", 0.8327, 0.5, 0.0489], ["Si", 1.0, 0.8331, 0.0487], ["Si", 0.0004, 0.334, 0.0485], ["C", 0.1667, 0.5, 0.0608], ["C", 0.3333, 0.8333, 0.0608], ["C", 0.1667, 1.0, 0.0608], ["C", 0.3333, 0.3333, 0.0608], ["C", 0.5, 0.6667, 0.0608], ["C", 0.5, 0.1667, 0.0608], ["C", 0.6667, 0.5, 0.0608], ["C", 0.8333, 0.8333, 0.0608], ["C", 0.6667, 1.0, 0.0608], ["C", 0.8333, 0.3333, 0.0608], ["C", 0.0, 0.6667, 0.0608], ["C", 0.0, 0.1667, 0.0608], ["Si", 0.1667, 0.5, 0.0974], ["Si", 0.3333, 0.8333, 0.0974], ["Si", 0.1667, 1.0, 0.0974], ["Si", 0.3333, 0.3333, 0.0974], ["Si", 0.5, 0.6667, 0.0974], ["Si", 0.5, 0.1667, 0.0974], ["Si", 0.6667, 0.5, 0.0974], ["Si", 0.8333, 0.8333, 0.0974], ["Si", 0.6667, 1.0, 0.0974], ["Si", 0.8333, 0.3333, 0.0974], ["Si", 0.0, 0.6667, 0.0974], ["Si", 0.0, 0.1667, 0.0974], ["C", 0.1667, 0.6667, 0.1096], ["C", 0.3333, 0.0, 0.1096], ["C", 0.1667, 0.1667, 0.1096], ["C", 0.3333, 0.5, 0.1096], ["C", 0.5, 0.8333, 0.1096], ["C", 0.5, 0.3333, 0.1096], ["C", 0.6667, 0.6667, 0.1096], ["C", 0.8333, 0.0, 0.1096], ["C", 0.6667, 0.1667, 0.1096], ["C", 0.8333, 0.5, 0.1096], ["C", 0.0, 0.8333, 0.1096], ["C", 0.0, 0.3333, 0.1096], ["Si", 0.1667, 0.6667, 0.1461], ["Si", 0.3333, 0.0, 0.1461], ["Si", 0.1667, 0.1667, 0.1461], ["Si", 0.3333, 0.5, 0.1461], ["Si", 0.5, 0.8333, 0.1461], ["Si", 0.5, 0.3333, 0.1461], ["Si", 0.6667, 0.6667, 0.1461], ["Si", 0.8333, 0.0, 0.1461], ["Si", 0.6667, 0.1667, 0.1461], ["Si", 0.8333, 0.5, 0.1461], ["Si", 0.0, 0.8333, 0.1461], ["Si", 0.0, 0.3333, 0.1461], ["C", 1.0, 0.5, 0.1581], ["C", 0.1667, 0.8333, 0.1581], ["C", 0.0, 0.0, 0.1581], ["C", 0.1667, 0.3333, 0.1581], ["C", 0.3333, 0.6667, 0.1581], ["C", 0.3333, 0.1667, 0.1581], ["C", 0.5, 0.5, 0.1581], ["C", 0.6667, 0.8333, 0.1581], ["C", 0.5, 1.0, 0.1581], ["C", 0.6667, 0.3333, 0.1581], ["C", 0.8333, 0.6667, 0.1581], ["C", 0.8333, 0.1667, 0.1581], ["Si", 1.0, 0.5, 0.1947], ["Si", 0.1667, 0.8333, 0.1947], ["Si", 0.0, 0.0, 0.1947], ["Si", 0.1667, 0.3333, 0.1947], ["Si", 0.3333, 0.6667, 0.1947], ["Si", 0.3333, 0.1667, 0.1947], ["Si", 0.5, 0.5, 0.1947], ["Si", 0.6667, 0.8333, 0.1947], ["Si", 0.5, 1.0, 0.1947], ["Si", 0.6667, 0.3333, 0.1947], ["Si", 0.8333, 0.6667, 0.1947], ["Si", 0.8333, 0.1667, 0.1947], ["C", 0.1667, 0.6667, 0.2069], ["C", 0.3333, 0.0, 0.2069], ["C", 0.1667, 0.1667, 0.2069], ["C", 0.3333, 0.5, 0.2069], ["C", 0.5, 0.8333, 0.2069], ["C", 0.5, 0.3333, 0.2069], ["C", 0.6667, 0.6667, 0.2069], ["C", 0.8333, 0.0, 0.2069], ["C", 0.6667, 0.1667, 0.2069], ["C", 0.8333, 0.5, 0.2069], ["C", 0.0, 0.8333, 0.2069], ["C", 0.0, 0.3333, 0.2069], ["H", 0.1667, 0.6667, 0.2276], ["H", 0.3333, 0.0, 0.2276], ["H", 0.1667, 0.1667, 0.2276], ["H", 0.3333, 0.5, 0.2276], ["H", 0.5, 0.8333, 0.2276], ["H", 0.5, 0.3333, 0.2276], ["H", 0.6667, 0.6667, 0.2276], ["H", 0.8333, 0.0, 0.2276], ["H", 0.6667, 0.1667, 0.2276], ["H", 0.8333, 0.5, 0.2276], ["H", 0.0, 0.8333, 0.2276], ["H", 0.0, 0.3333, 0.2276], ["O", 0.1688, 0.9856, 0.9246], ["O", 0.3359, 0.8517, 0.9243], ["O", 0.7739, 0.6183, 0.7205], ["Nb", 0.0344, 0.7053, 0.585], ["O", 0.7236, 0.0567, 0.6069], ["Ta", 0.8308, 0.4686, 0.637], ["O", 0.6298, 0.3335, 0.8242], ["O", 0.4741, 0.8663, 0.7344], ["Nb", 0.5321, 0.2022, 0.8481], ["Nb", 0.5251, 0.3384, 0.9104], ["O", 0.8073, 0.3194, 0.6114], ["O", 0.9752, 0.4645, 0.6534], ["O", 0.5003, 0.5246, 0.9687], ["O", 0.737, 0.3859, 0.9075], ["O", 0.6556, 0.1374, 0.7036], ["O", 0.4785, 0.1584, 0.9213], ["O", 0.6542, 0.1686, 0.8721], ["O", 0.0229, 0.5257, 0.5627], ["O", 0.8657, 0.6739, 0.5625], ["Ta", 0.1333, 0.0773, 0.5901], ["Ta", 0.2604, 0.1131, 0.8004], ["O", 0.0856, 0.7901, 0.7039], ["O", 0.5009, 0.4774, 0.5615], ["Nb", 0.6469, 0.0459, 0.7993], ["Nb", 0.9108, 0.0825, 0.7303], ["Nb", 0.6558, 0.1455, 0.584], ["O", 0.9799, 0.5077, 0.9688], ["O", 0.32, 0.6346, 0.9682], ["O", 0.5519, 0.0409, 0.828], ["O", 0.9958, 0.7747, 0.7517], ["O", 0.0764, 0.3699, 0.6098], ["O", 0.0556, 0.9426, 0.8068], ["Ta", 0.6317, 0.3153, 0.7807], ["Ta", 0.9073, 0.6241, 0.6968], ["Nb", 0.5898, 0.6599, 0.5927], ["O", 0.1733, 0.3564, 0.5622], ["O", 0.7606, 0.2537, 0.792], ["O", 0.519, 0.007, 0.5612], ["Ta", 0.2091, 0.5219, 0.5862], ["Nb", 0.8213, 0.2626, 0.8937], ["O", 0.4851, 0.9901, 0.9687], ["O", 0.6705, 0.8264, 0.9699], ["O", 0.165, 0.4285, 0.9244], ["O", 0.3886, 0.5794, 0.6027], ["O", 0.3583, 0.0322, 0.7233], ["O", 0.9122, 0.1509, 0.9118], ["O", 0.158, 0.2084, 0.803], ["O", 0.1647, 0.6592, 0.6016], ["O", 0.9388, 0.2198, 0.7073], ["Ta", 0.6147, 0.8398, 0.7502], ["O", 0.5007, 0.6623, 0.9261], ["O", 0.6672, 0.5259, 0.9301], ["O", 0.2175, 0.0252, 0.7659], ["O", 0.8711, 0.1786, 0.6568], ["O", 0.4952, 0.3118, 0.8743], ["O", 0.8631, 0.1725, 0.9685], ["Nb", 0.5435, 0.0826, 0.7352], ["O", 0.323, 0.6569, 0.5594], ["O", 0.9003, 0.623, 0.6131], ["O", 0.8217, 0.6659, 0.9686], ["O", 0.5972, 0.6533, 0.7515], ["O", 0.5202, 0.1803, 0.603], ["O", 0.8315, 0.61, 0.6646], ["O", 0.7467, 0.5255, 0.7777], ["Nb", 0.4787, 0.3165, 0.5877], ["O", 0.3373, 0.1499, 0.968], ["O", 0.5145, 0.0763, 0.7743], ["O", 0.6395, 0.3105, 0.5619], ["Ta", 0.9614, 0.0359, 0.7933], ["O", 0.9983, 0.9865, 0.9683], ["O", 0.9718, 0.6717, 0.929], ["O", 0.3839, 0.3721, 0.924], ["O", 0.6318, 0.2885, 0.7443], ["O", 0.1704, 0.3319, 0.9677], ["Nb", 0.7907, 0.6809, 0.7561], ["O", 0.7299, 0.0617, 0.7511], ["O", 0.1624, 0.8473, 0.9679], ["O", 0.8996, 0.4482, 0.7031], ["O", 0.3018, 0.2452, 0.6055], ["O", 0.3413, 0.1026, 0.8326], ["O", 0.0693, 0.0391, 0.721], ["O", 0.4387, 0.2724, 0.787], ["O", 0.7643, 0.8913, 0.7223], ["Nb", 0.3344, 0.5091, 0.9431], ["O", 0.0043, 0.1514, 0.7623], ["O", 0.6454, 0.7942, 0.5631], ["O", 0.6008, 0.4842, 0.6062], ["O", 0.954, 0.3758, 0.8735], ["Nb", 0.8127, 0.2711, 0.6827], ["O", 0.9018, 0.3584, 0.93], ["O", 0.819, 0.1889, 0.5613], ["Nb", 0.0154, 0.8593, 0.9425], ["Nb", 0.1531, 0.9382, 0.7329], ["O", 0.0127, 0.0138, 0.5608], ["O", 0.1085, 0.9059, 0.6019], ["Nb", 0.9967, 0.2605, 0.9411], ["O", 0.6949, 0.3109, 0.6615], ["O", 0.5681, 0.8546, 0.7854], ["O", 0.1686, 0.8324, 0.5593], ["O", 0.3162, 0.1632, 0.5616], ["O", 0.6903, 0.7741, 0.6167], ["O", 0.6883, 0.3579, 0.9676], ["O", 0.8349, 0.8305, 0.9268], ["Nb", 0.3524, 0.9909, 0.9433], ["Ta", 0.9085, 0.2032, 0.6212], ["O", 0.9988, 0.094, 0.6116], ["Ta", 0.6682, 0.6979, 0.9445], ["Ta", 0.8329, 0.4905, 0.9426], ["O", 0.8241, 0.8671, 0.7719], ["O", 0.8223, 0.0477, 0.8128]]}, "definitions": "The barrier for holes is the channel's valence edge less the insulator's, and that for electrons is the insulator's conduction edge less the channel's. By our own rule, the glass's valence edge passes over one filled level for every 20 anions, which in oxides usually puts it 0.2 to 0.7 eV under the highest, and with nitrogen can put it further. Its conduction edge passes over up to as many empty levels that are spread over fewer than ten atoms.", "run_times": ["r²SCAN and HSE06 on the channel's crystal (8 atoms): 8 s on 16 vCPUs (Intel Xeon).", "melt, quench and vibrations of the glass with PET-MAD, 6 runs (98 atoms): 1,903 to 2,252 s each on 4 vCPUs (AMD EPYC).", "r²SCAN relaxation of the glass in the DFT code, 6 runs (98 atoms): 242 to 1,054 s each on 16 vCPUs (AMD EPYC, Intel Xeon).", "levels of the glass in the DFT code, once with HSE06 and twice with dielectric-dependent PBE0, 6 runs (98 atoms): 221 to 472 s each on 16 vCPUs (AMD EPYC, Intel Xeon).", "melt and quench of the insulator on the channel with PET-MAD, 10 runs (278 atoms): 1,050 to 1,854 s each on 16 vCPUs (AMD EPYC).", "r²SCAN relaxation of the stack in the DFT code, 10 runs (374 atoms): 316 to 872 s each on 16 vCPUs (Intel Xeon)."]}